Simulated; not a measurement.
{"formula": "BaAuSnTe3", "space_group": "P2_1/m", "property": "Bader charges", "method": {"name": "r²SCAN+rVV10, with Bader's analysis of the density", "program": "our DFT code", "known_error": "In our tests on over 100 crystals, our DFT code's and VASP's mean charges of an element differed by 0.01 e in the median, and by about 0.3 e at most, in perchlorates, where our DFT code's match a calculation with all the electrons."}, "notes": ["Sites are numbered by element in the order of the structure's list, and are given only where an element's atoms differ by 0.05 e or more.", "A Bader charge is not an oxidation state: in a salt it's usually smaller, and in an alloy it also counts how the atoms share the space.", "Our own script averages the atoms' charges, and gives any maximum of the density on a bond between two like atoms of a non-metal or metalloid to those atoms.", "Electrons between the atoms, as in an electride, count as an atom's unless the density has a maximum there.", "The values leave out spin–orbit coupling."], "values": {"mean_charges_e": {"Ba": 1.38, "Au": -0.26, "Sn": 0.81, "Te": -0.65}, "charges_of_unlike_sites_e": {"Te1": -0.89, "Te2": -0.83, "Te3": -0.21}, "mean_basin_volumes_Å3": {"Ba": 28.6, "Au": 23.7, "Sn": 23.3, "Te": 41.4}}, "structure": {"cell": {"a": 9.411, "b": 4.441, "c": 9.918, "beta": 105.3}, "sites": [["Ba", "2e", 0.1807, 0.25, 0.234], ["Au", "2e", 0.0866, 0.25, 0.541], ["Sn", "2e", 0.6608, 0.25, 0.1309], ["Te", "2e", 0.1147, 0.25, 0.8699], ["Te", "2e", 0.5529, 0.25, 0.8175], ["Te", "2e", 0.7495, 0.25, 0.4591]], "relaxed_in": "r²SCAN+rVV10", "starting_structure": "a calculated one from the Alexandria database"}, "ground_state": {"method": "r²SCAN+rVV10", "program": "our DFT code", "energy_above_hull_meV_per_atom": 78, "magnetic_order": "none"}, "run_times": {"this_property": ["Our DFT code, r²SCAN+rVV10 single point with Bader charges (12 atoms, 240 k-points): 29 s on 16 vCPUs (AMD EPYC)."]}}